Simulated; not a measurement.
{"formula": "Ba8AuZn2", "space_group": "C2/m", "property": "electric field gradients and quadrupole couplings", "method": {"name": "r²SCAN", "program": "dft", "known_error": "In our tests on 74 crystals, none a known magnet or with a U, 83 quadrupole couplings lay typically 10% from the measured ones, but small ones can be far off, and in four salts with nearly degenerate d orbitals Fe's Mössbauer splittings were mostly 1.6 to 3 times too large."}, "notes": ["Spin–orbit coupling is left out, which can move the gradients at and beside Au. In our tests it moved some heavy elements' by next to nothing, and Bi's in Bi₂Se₃ by over half.", "The gradients are those of the magnetic state, whose order, uneven filling of the orbitals or slight distortion can give a site a gradient or an asymmetry that the structure's symmetry forbids.", "The remaining notes are on the crystal's structure and ground state.", "r²SCAN can give a metal moments that are too large, or that the real one lacks, and can choose the wrong order."], "caution": "Some of these results are doubtful; see the notes after them.", "structure": {"cell": {"a": 21.247, "b": 5.84, "c": 7.992, "beta": 102.15}, "sites": [["Ba", "4i", 0.0887, 0, 0.4141], ["Ba", "4i", 0.1619, 0, 0.9685], ["Ba", "4i", 0.2854, 0, 0.668], ["Ba", "4i", 0.4591, 0, 0.1944], ["Au", "2a", 0, 0, 0], ["Zn", "4i", 0.3058, 0, 0.2634]], "relaxed_in": "r²SCAN", "starting_structure": "a calculated one from the Alexandria database"}, "values": {"sites": null}, "ground_state": {"method": "r²SCAN", "program": "dft", "energy_above_hull_meV_per_atom": 60, "magnetic_order": "ferromagnetic", "kind_of_order_is_decided_in_this_method": false}, "notes_on_the_results": {"notes": ["The gradients are for atoms at rest. Vzz is the tensor's principal value of largest size, in 10²¹ V/m², and η its asymmetry. C_Q is the size of eQVzz/h, for ¹⁹⁷Au, which has spin 3/2 and Q = +547 mb (Stone, IAEA, INDC(NDS)-0833, 2021). A site's number counts its element's sites in the structure's order. None is given as a value, since a gradient at Au didn't settle.", "The gradient at Au didn't settle, since its Vzz of about −3.68 changes by 2.25 on a coarser mesh of k-points.", "Vzz at other sites: Ba1 −8.12, Ba2 −3.83, Ba3 −1.70, Ba4 −2.87, Zn −2.52.", "At another element's site that isn't called unsure, a coarser mesh of k-points may change the gradient by up to a quarter, or by 0.04 × 10²¹ V/m² where it is small.", "The remaining notes are on the crystal's structure and ground state.", "The magnetic order is undecided, since no order with opposed spins was tried."]}, "run_times": {"this_property": ["r²SCAN single point with electric field gradients (11 atoms, 392 k-points, spin-polarised, 800 eV cutoff): 22 min on 32 vCPUs (Intel Xeon).", "r²SCAN single point with electric field gradients (11 atoms, 200 k-points, spin-polarised, 800 eV cutoff): 8.0 min on 16 vCPUs (Intel Xeon).", "Together these used 14 vCPU-hours."]}}